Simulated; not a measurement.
{"formula": "BaCa2Ag3", "space_group": "P4/mmm", "property": "electric field gradients and quadrupole couplings", "method": {"name": "r²SCAN", "program": "dft", "known_error": "In our tests on 74 crystals, 83 quadrupole couplings of various elements lay typically 10% from the measured ones, and within 25% four times in five, though small ones can be far off."}, "notes": ["The gradients are for atoms at rest. Vzz is the tensor's principal value of largest size. A coupling is the size of eQVzz/h, for the isotope's tabulated quadrupole moment Q (Stone, IAEA, INDC(NDS)-0833, 2021). A site's number counts its element's sites in the structure's order."], "caution": "Some of these results are doubtful; see the notes after them.", "structure": {"cell": {"a": 3.837, "c": 11.268}, "sites": [["Ba", "1a", 0, 0, 0], ["Ca", "2g", 0, 0, 0.344], ["Ag", "1d", 0.5, 0.5, 0.5], ["Ag", "2h", 0.5, 0.5, 0.203]], "relaxed_in": "r²SCAN", "starting_structure": "a calculated one from the Alexandria database"}, "values": {"sites": {"Ba": {"Vzz_1e21_V_per_m2": -8.93, "asymmetry": 0.0, "Vzz_axis": "along c (towards a neighbouring Ca)", "isotope": "137Ba", "quadrupole_coupling_size_MHz": 50.9, "highest_NQR_line_MHz": 25.5}, "Ca": {"Vzz_1e21_V_per_m2": 1.68, "asymmetry": 0.0, "isotope": "43Ca", "quadrupole_coupling_size_MHz": 1.66, "highest_NQR_line_MHz": 0.355}, "Ag1": {"Vzz_1e21_V_per_m2": -1.59, "asymmetry": 0.0}, "Ag2": {"Vzz_1e21_V_per_m2": -0.79, "asymmetry": 0.0}}}, "ground_state": {"method": "r²SCAN", "program": "dft", "energy_above_hull_meV_per_atom": 43, "magnetic_order": "none"}, "notes_on_the_results": {"notes": ["At Ca, Ag1 and Ag2, a coarser mesh of k-points may change the gradient by up to a quarter, or by 0.04 × 10²¹ V/m² where it is small."]}, "run_times": {"this_property": ["r²SCAN single point with electric field gradients (6 atoms, 2,250 k-points): 17 s on 16 vCPUs (Intel Xeon).", "r²SCAN single point with electric field gradients (6 atoms, 1,152 k-points): 14 s on 4 vCPUs (AMD EPYC).", "Together these used 5.5 vCPU-minutes."]}}